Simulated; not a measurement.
{"formula": "CrRu2Ir", "space_group": "P4/mmm", "property": "optical response and colour of a metal", "method": {"name": "r²SCAN", "program": "dft", "known_error": "In our tests on 21 metals, its reflectance near 633 nm missed the measured one by 4 percentage points in the median, but by 19 to 28 in copper, TiN and AuAl₂, and in an earlier test by 38 in VN."}, "notes": ["The spectrum is that of independent particles, without local fields or spin–orbit coupling. The free electrons' damping isn't calculated, but taken as 0.1 eV. The transitions between bands are smeared by 0.1 eV, and their lifetimes, which would smooth peaks and dips, are left out.", "A reflectance is a flat surface's at normal incidence, and the colour is that of its mirror reflection in daylight. They and ε are means over polarisations. The film is free-standing and has that mean ε, and the sunlight is AM1.5G. The sphere is far smaller than the wavelength, and a value for a range is a mean over photon energy. The dip is the lowest clear local minimum from 390 to 750 nm, and its place is only rough.", "These are the figures of the magnetic order that is given, and can change much with that order. The plasma energy and colour can be far off if the moments are false.", "The lowest plasmon is taken as the first energy at which ε₁ rises through zero with an ε₂ under 2, or under 5 if that zero is sharp.", "The remaining notes are on the crystal's structure and ground state.", "r²SCAN puts the magnetic metals Cr, Fe and Co too low in energy beside many of their compounds, so one that has been made can seem unstable, most of all where that element is among its competing phases.", "The magnetic orders were compared without spin–orbit coupling, which is strong on Ru, and can change which is lowest.", "r²SCAN can give a metal moments that are too large, or that the real one lacks, and can choose the wrong order."], "values": {"unscreened_plasma_energy_of_free_electrons_eV": 7.19, "polarisation_of_plasmon_and_onset": "none, as they are those of the mean ε", "lowest_plasmon_eV": null, "interband_onset_eV": null, "reflectance_percent": {"450 nm": 67, "550 nm": 66, "633 nm": 65, "650 nm": 65}, "permittivity_at_633_nm": {"ε1": -3.4, "ε2": 40}, "dip_in_reflectance": {"wavelength_nm": 660, "reflectance_percent": 65}, "interband_ε2": {"0.5 eV": 62, "0.75 eV": 49, "1 eV": 65, "1.25 eV": 59, "1.5 eV": 39, "2 eV": 39, "3 eV": 30, "5 eV": 6.5}, "plasmonic_quality_−ε1/ε2_at_633_nm": 0.08, "colour_CIELAB": {"L*": 85, "a*": -1, "b*": 0, "C*": 1}, "sunlight_absorbed_by_an_opaque_piece_percent": 29, "daylight_through_a_10_nm_film_percent": 10, "width_of_hyperbolic_range_eV": 0.0, "absorption_of_a_small_sphere_in_water_um2_per_um3": {"400 to 700 nm": 7.5, "700 to 1350 nm": 2.8}, "mean_interband_ε2_from_800_to_2500_nm": 55}, "structure": {"cell": {"a": 3.782, "c": 3.819}, "sites": [["Cr", "1a", 0, 0, 0], ["Ru", "2e", 0, 0.5, 0.5], ["Ir", "1c", 0.5, 0.5, 0]], "relaxed_in": "r²SCAN", "starting_structure": "a calculated one from the Alexandria database"}, "ground_state": {"method": "r²SCAN", "program": "dft", "energy_above_hull_meV_per_atom": 87, "magnetic_order": "ferrimagnetic"}, "notes_on_the_results": {"notes": ["The mean ε₁ first rises through zero at 10.12 eV, but with an ε₂ of 2.2 that is too damped to count as a plasmon. With such a loss a zero counts only if its width is under a fifth of its energy, and this one's width is 6.92 eV. The mean ε has no plasmon up to 24 eV.", "Up to 8 eV, the mean ε₂ of the transitions between bands has a local peak of 69 at 1.1 eV. It is already over 1 at 0.3 eV, the lowest energy that is looked at, so no onset is given.", "At 633 nm, depending on the polarisation, it reflects 66% across c and 64% along c, a contrast of 2 points.", "The absorption of a small sphere of it in water has no strong, clear peak between 0.5 and 5 eV, but rises to 49 μm² per μm³ by 5 eV. The sphere's plasmon needs ε₁ near −3.5 and a small ε₂."]}, "run_times": {"this_property": ["r²SCAN single point with independent-particle optics (4 atoms, 3,920 k-points, 1,960-point k-mesh for the optics, 73 bands, k·p interpolation between the k-points, spin-polarised): 46 s on 4 vCPUs (AMD EPYC)."]}}